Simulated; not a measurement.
{"formula": "MgInRhO4", "space_group": "P4_122", "property": "effective masses", "method": {"name": "r²SCAN without spin–orbit coupling or phonons, as the bare bands' conductivity masses, averaged over each edge's carriers at 300 K", "program": "The DFT code and BoltzTraP2 26.3.1"}, "notes": ["A carrier's mass is the harmonic mean over directions.", "The distance to the next band is the least at one k-point, among the states within 0.1 eV of the edge.", "The remaining notes are on the crystal's structure and ground state.", "The gap of an oxide of Zn, Cd, In or tetravalent Sn in r²SCAN is often half the real one."], "caution": "Some of these results are doubtful; see the notes after them.", "structure": {"cell": {"a": 6.176, "c": 8.728}, "sites": [["Mg", "4c", 0.2535, 0.2535, 0.375], ["In", "4a", 0, 0.2577, 0], ["Rh", "4b", 0.5, 0.2564, 0], ["O", "8d", 0.0194, 0.2605, 0.7513], ["O", "8d", 0.2623, 0.4893, 0.986]], "relaxed_in": "r²SCAN", "starting_structure": "a calculated one from the Open Quantum Materials Database"}, "values": {"electron_mass_mₑ": 1.0, "electron_masses_by_direction_mₑ": {"in the ab plane": 0.72, "along c": 5.5}, "electron_density_of_states_mass_mₑ": 1.5, "effective_density_of_conduction_states_at_300_K_per_cm3": 4.8e+19, "conduction_bottom_at": "M", "distance_to_the_next_conduction_band_eV": 0.0, "hole_mass_mₑ": 3.1, "hole_masses_by_direction_mₑ": {"in the ab plane": 2.6, "along c": 4.8}, "hole_density_of_states_mass_mₑ": 3.0, "effective_density_of_valence_states_at_300_K_per_cm3": 1.3e+20, "valence_top_at": "M", "distance_to_the_next_valence_band_eV": 0.0}, "ground_state": {"method": "r²SCAN", "program": "dft", "energy_above_hull_meV_per_atom": 18, "magnetic_order": "none"}, "notes_on_the_results": {"notes": ["HSE06 puts the conduction bottom at Γ, so the electrons' masses may differ from these.", "The gap of these bands, 1.88 eV, is well under HSE06's with spin–orbit coupling, 3.28, but HSE06 can overstate the gaps of such compounds, so either may be the nearer."], "on_the_method": {"known_error": "We have no test on bands as narrow as its holes', whose masses depend strongly on the functional, and whose real carriers often hop as small polarons."}}, "run_times": {"this_property": ["r²SCAN single point with band energies, 5 runs (28 atoms, 36 k-points): from 10 s (bands at 24 k-points) to 89 s (bands at 320 k-points) on 16 vCPUs (AMD EPYC), summing to 3.9 min.", "r²SCAN single point with band energies (28 atoms, 36 k-points, bands at 3 k-points): 17 s on 4 vCPUs (AMD EPYC).", "BoltzTraP2, band interpolation and Boltzmann transport (28 atoms, 10 bands, 262 irreducible k-points): 8 s on 4 vCPUs (AMD EPYC).", "Together these used 64 vCPU-minutes."]}}